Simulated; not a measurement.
{"material": "P6₃/mmc VP(10-10) on P6/mmm VB₂(10-12)", "family": "joints between two conductors", "design": {"substrate": "VB2", "film": "VP", "fit": 1}, "method": "One abrupt interface between two stoichiometric slabs in vacuum, at 0 K, with the film strained to the substrate. Indices are on the axes of each space group's standard setting. Each crystal was relaxed beforehand in r²SCAN+rVV10 in VASP. The learned potential PET-MAD ranked its faces and endings, and with D3 chose the arrangement, and but for magnetic metals and some other magnets set the film's thinning and inner displacements and each slab's far face, which DFT holds as they are. r²SCAN+rVV10 in our DFT code (PAW, 480 eV, dipole correction) relaxed up to 6 Å on each side of the interface, and the same atoms of each slab alone, for up to three pairs of endings. The values are those of the pair with the highest work of separation less the cost of its two cuts, which is the potential's less what the bare slabs gain in DFT.", "check_against_measurements": {"summary": "The works were compared with published values for 30 pairs. The 6 pairs of solid elements, whose values rest on estimated surface energies, were 0.27 J/m² off (root mean square), but the 24 of a metal on a carbide, nitride or boride, mostly measured as liquid drops and then raised by 28% (the median by which the solid metals' calculated surface energies exceed their liquids' measured surface tensions), were 1.3 J/m² too high on average, and their differences hardly beat predicting none (1.15 against 1.26 J/m²). The work functions of 41 faces, nearly all of elements, were 0.31 eV off, and 0.11 eV too low on average. Works between other compounds, and the distance, are unchecked. About a fifth of the library was added after this comparison: most of its magnets, ordered alloys and semimetals, every crystal of over 24 atoms, and those with Pr, Nd or a noble gas.", "properties": {"work of separation": {"bar": "missed, with an error in a change of 1.18 J/m², against a bar of 0.45 and 1.44 for predicting no change", "least_change_taken_as_resolved": "1.45 J/m²"}, "contact potential": {"bar": "missed, with an error in a change of 0.41 eV, against a bar of 0.30 and 0.82 for predicting no change", "least_change_taken_as_resolved": "0.45 eV"}}}, "warnings": ["Nothing tests how far the two crystals would react in time, or whether this interface could be grown. Other faces, endings or oxygen contents can give very different values."], "substrate": {"formula": "VB2", "space_group": "P6/mmm", "lattice_lengths_A": [2.986, 2.986, 3.008], "face": "(10-12)", "cells_in_the_ending": 1, "outer_planes_before_relaxing": "V, B at 0.4 Å, B at 0.9 Å, V at 1.3 Å", "on_the_relaxed_bare_face": "each element's outermost atom lies at a depth of 0.0 Å for V and 0.3 Å for B", "bare_work_function_eV": 3.85}, "film": {"formula": "VP", "space_group": "P6_3/mmc", "lattice_lengths_A": [3.137, 3.137, 6.195], "face": "(10-10)", "cells_in_the_ending": 1, "outer_planes_before_relaxing": "P, V₂ at 0.9 Å, P at 1.8 Å, P at 2.7 Å", "on_the_relaxed_bare_face": "each element's outermost atom lies at a depth of 0.0 Å for P and 1.1 Å for V", "note": "The lattice lengths are the unstrained crystal's, and the bare levels the strained film's.", "bare_work_function_eV": 4.93}, "fit": "1 cell of VP(10-10) on 1 of VB₂(10-12), with [1-210] along [1-210], in 17.9 Å² and 44 atoms; the film is strained by −3.4% and −4.8% in the plane and +4.0% along its normal", "values": {"work_of_separation_J_per_m2": 4.72, "shortest_distance_across_A": 1.94, "contact_potential_eV": 1.08}, "standard_errors": {}, "definitions": {"work_of_separation_J_per_m2": "The energy to part the interface into two relaxed slabs, with the film still strained.", "shortest_distance_across_A": "The shortest distance between an atom of the substrate and one of the film.", "contact_potential_eV": "The film's work function less the substrate's, on the bare faces that join."}, "search": ["the learned potential PET-MAD, with D3's dispersion, relaxed 32 placings of 2 pairs of endings, and has a work of separation of 5.25 J/m² for this one", "VB₂ ends, before relaxing and in one cell of its face, in V, B at 0.4 Å, B at 0.9 Å, V at 1.3 Å", "VP ends, before relaxing and in one cell of its face, in P, V₂ at 0.9 Å, P at 1.8 Å, P at 2.7 Å"], "other_endings": ["in the same DFT with VB₂ ending in B, B at 0.4 Å, V at 0.9 Å, B at 1.3 Å, which ranks 1.03 J/m² behind: contact potential −0.20 eV and work of separation 3.69 J/m², with a bare work function of 5.13 eV for VB₂ and P–B nearest across (its joined cell's furthest atom, of B, moved 0.23 Å)"], "bonding": "shortest distance across 1.94 Å (P–B, the film's atom first); contacts within 1.17 times their covalent radii and 0.7 Å of both atoms' shortest: P–B 5.6 per nm² at 1.94 Å, V–B 16.8 per nm² at 2.27–2.33 Å, P–V 22.4 per nm² at 2.42–2.75 Å, V–V 22.4 per nm² at 2.65–2.86 Å", "structure": {"cell_A": [[2.986, 0.0, 0.0], [0.0, 5.982, 0.0], [0.0, 0.0, 38.4]], "symbols": "B B V B B V B B V B B V B B V B B V B B V B B V P V V P P V V P P V V P P V V P P V V P", "substrate_atoms": 24, "positions_from_the_learned_potential_A": [[0.0, 3.7, 7.39], [1.49, 4.52, 7.61], [1.49, 2.4, 8.19], [1.49, 0.08, 8.36], [2.99, 0.81, 8.82], [0.0, 4.55, 9.43], [2.99, 2.27, 9.83], [1.49, 3.04, 10.26], [1.49, 0.79, 10.68], [1.49, 4.54, 11.12], [2.99, 5.28, 11.54], [2.99, 3.03, 11.97], [2.99, 0.78, 12.4], [1.49, 1.52, 12.83], [1.49, 5.25, 13.27], [1.49, 3.0, 13.7], [0.0, 3.74, 14.13], [0.0, 1.51, 14.53], [2.99, 5.24, 14.98], [1.49, 5.97, 15.42], [1.49, 3.73, 15.84], [1.49, 1.47, 16.29], [2.99, 2.18, 16.72], [0.0, 0.05, 17.04], [0.0, 0.54, 31.01], [1.49, 1.96, 29.85], [1.49, 5.1, 29.85], [2.99, 3.53, 29.04], [1.5, 0.54, 28.07], [0.0, 2.05, 27.15], [0.0, 5.01, 27.15], [1.49, 3.53, 26.17], [0.0, 0.54, 25.34], [1.5, 2.04, 24.35], [1.49, 5.03, 24.35], [0.0, 3.53, 23.37], [1.49, 0.52, 22.54], [0.0, 2.02, 21.59], [0.0, 5.03, 21.5], [1.49, 3.47, 20.6], [2.98, 0.61, 19.67], [1.49, 2.05, 18.51], [1.49, 5.01, 18.96], [2.98, 3.76, 17.82]], "relaxed_positions_A": [[0.0, 3.7, 7.39], [1.49, 4.52, 7.61], [1.49, 2.4, 8.19], [1.49, 0.08, 8.36], [2.99, 0.81, 8.82], [0.0, 4.55, 9.43], [2.99, 2.27, 9.83], [1.49, 3.04, 10.26], [1.49, 0.79, 10.68], [1.49, 4.54, 11.12], [2.99, 5.28, 11.54], [2.99, 3.03, 11.97], [2.99, 0.78, 12.4], [1.49, 1.52, 12.83], [1.49, 5.26, 13.28], [1.49, 3.01, 13.71], [-0.0, 3.75, 14.14], [-0.0, 1.51, 14.55], [2.99, 5.24, 15.0], [1.49, 5.97, 15.44], [1.49, 3.72, 15.87], [1.49, 1.48, 16.31], [2.99, 2.19, 16.73], [-0.0, 0.06, 17.07], [-0.0, 0.56, 31.14], [1.49, 1.98, 29.97], [1.49, 5.13, 29.97], [2.98, 3.56, 29.16], [1.49, 0.57, 28.2], [-0.0, 2.08, 27.27], [-0.0, 5.04, 27.27], [1.49, 3.56, 26.3], [-0.0, 0.57, 25.46], [1.49, 2.06, 24.48], [1.49, 5.05, 24.48], [-0.0, 3.56, 23.49], [1.49, 0.54, 22.64], [-0.0, 2.05, 21.72], [-0.0, 5.05, 21.59], [1.49, 3.48, 20.67], [2.99, 0.64, 19.76], [1.49, 2.02, 18.51], [1.49, 5.02, 19.01], [2.99, 3.76, 17.87]], "largest_force_eV_per_A": 0.041}, "run_times": ["structure search with the learned potential PET-MAD and D3 (44 atoms): 94 s on 16 vCPUs (AMD EPYC).", "r²SCAN+rVV10 relaxation of a slab in our DFT code, 5 runs (20 to 44 atoms): 31 to 112 s each on 16 vCPUs (AMD EPYC, Intel Xeon).", "r²SCAN+rVV10 single point of a slab in our DFT code, 5 runs (20 to 44 atoms): 11 to 91 s each on 16 vCPUs (AMD EPYC, Intel Xeon)."]}